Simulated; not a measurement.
{"formula": "CaSmCuO3Cl", "space_group": "P4/nmm", "property": "lattice thermal conductivity", "of": {"temperature_K": 600}, "method": {"name": "the phonons' Boltzmann equation with three-phonon, four-phonon and isotope scattering but none by spins, and wave-like tunnelling between branches, on forces from r²SCAN", "program": "Our DFT code, phono3py 4.13 and FourPhonon 1.3, with our own scripts for the force constants", "known_error": "In our tests near 300 K, some in PBEsol, crystals that were too anharmonic for this method or had imaginary modes came out at 0.3 to 4 times the measured value."}, "notes": ["The crystal is taken as perfectly ordered, and any mixing of its elements on one kind of site, as in a solid solution, would usually lower the conductivity, and greatly if their masses differ widely.", "Wavevectors q are in the reciprocal axes of the conventional cell.", "Our tests of these vibrations against measurement had no crystal with a partly filled 4f shell in the core.", "The remaining notes are on the crystal's structure and ground state.", "Sm is calculated as trivalent, with its 4f electrons held in the core, so their moment and levels are left out. Its PAW file is pslibrary's, regenerated with an added f projector that was set by agreement with VASP.", "Sm's empty 4f level may really lie below the conduction band, and narrow the gap.", "r²SCAN can choose the wrong magnetic order, or give one to a crystal that really has none."], "caution": "Some of these results are doubtful; see the notes after them.", "values": {"conductivity_W_per_m_K": null}, "structure": {"origin_choice": 2, "cell": {"a": 3.884, "c": 13.522}, "sites": [["Ca", "2c", 0.25, 0.25, 0.3367], ["Sm", "2c", 0.25, 0.25, 0.0894], ["Cu", "2c", 0.25, 0.25, 0.7778], ["O", "2a", 0.75, 0.25, 0], ["O", "4f", 0.75, 0.25, 0.2244], ["Cl", "2c", 0.25, 0.25, 0.5764]], "relaxed_in": "r²SCAN", "starting_structure": "a calculated one from the Materials Project"}, "ground_state": {"method": "r²SCAN", "program": "our DFT code", "energy_above_hull_meV_per_atom": 0, "magnetic_order_without_4f_moments": "antiferromagnetic"}, "notes_on_the_results": {"notes": ["The conductivity isn't settled, since at 600 K the calculated widths of its phonons are on average 9.7% of their frequencies, and we trust this perturbation theory only up to 8%. The fitted force constants give no imaginary phonon.", "The solution itself came to 1.82 W/(m K), as a mean over directions. That and the figures below may be far off, and count as no values. In our tests, crystals that were too anharmonic mostly came out at 0.4 to 0.9 times their measured conductivities, but CuI at 4 times. The force constants were fitted to the forces in 38 randomly displaced supercells, with Born charges found by perturbation theory in our DFT code with PBEsol+U, on the crystal as relaxed in that, with a U of 7 eV on Cu.", "By direction, the solution came to 2.43 W/(m K) in the plane of a and b, and 0.60 along c.", "The forces are those of the antiferromagnetic state that was calculated, at 0 K. Its spins then have less symmetry than the crystal, so the fit averages the force constants over their domains, and misses the harmonic forces by 1.3%. Heat that the spins carry is left out, and so is their scattering of phonons. That scattering would lower the lattice's part, above all where the spins are disordered. In our test at 300 K, MnF₂, MnO and MnTe, and NiO and Fe₂O₃ with a U, came out at 0.7 to 1.4 times their measured conductivities, but Cr₂O₃ at 3.4 times.", "The heat capacity is 2.72 MJ/(m³ K). In displacements as large as classical thermal motion's, the cubic forces are 23% of the harmonic ones. The strongest bonds set that figure, which says little of a loosely held atom. Over all the modes, most of which carry little heat, the phonons' widths are on average 9.7% of their frequencies. Four-phonon collisions make 18% of the scattering of those that carry the heat.", "Half of the heat is carried by phonons below 109 cm⁻¹, and nine tenths below 487, in a spectrum that reaches 620. Half is carried by free paths of over 1.6 nm, in modes that hold 5.5% of the heat capacity. Half is carried by phonons that are faster than 2.8 km/s, and half by those that live longer than 0.75 ps. These medians follow whichever modes still carry the heat, so more scattering can raise them. Those figures are of the mean over directions. In the worst one, half of the heat is carried by modes that hold 0.48% of the heat capacity, and the carriers' velocities have a median component that way of 1.1 km/s, and their lifetimes a median of 1.4 ps. In the best, those are 3.6%, 2.5 km/s and 0.74 ps.", "By frequency, in steps of 100 cm⁻¹ from zero, the shares of the heat are 46, 19, 8, 5, 14 and 8%. By branch, counted from the lowest at each wavevector, the first 6 carry 8, 17, 14, 6, 3 and 3%, and the other 36 together 50%.", "These are the 8 modes with the largest shares of the heat on this mesh of 507 wavevectors, each with its number of equivalent wavevectors, its frequency, speed and lifetime, and their joint share: branch 2 at q = (1/13, 0, 0), ×4, 27 cm⁻¹, 4.0 km/s, 19 ps, 6.1%; branch 3 at q = (1/13, 0, 0), ×4, 41 cm⁻¹, 5.6 km/s, 6.9 ps, 4.3%; branch 2 at q = (1/13, 0, 1/3), ×8, 33 cm⁻¹, 3.3 km/s, 6.3 ps, 2.9%; branch 3 at q = (1/13, 0, 1/3), ×8, 44 cm⁻¹, 4.1 km/s, 4.0 ps, 2.8%; branch 4 at q = (1/13, 1/13, 1/3), ×8, 59 cm⁻¹, 3.8 km/s, 3.3 ps, 1.7%; branch 3 at q = (1/13, 1/13, 0), ×4, 60 cm⁻¹, 4.8 km/s, 3.5 ps, 1.5%; branch 1 at q = (1/13, 0, 0), ×4, 16 cm⁻¹, 2.6 km/s, 11 ps, 1.4%; branch 2 at q = (2/13, 0, 1/3), ×8, 54 cm⁻¹, 3.0 km/s, 3.8 ps, 1.0%. The modes nearest Γ also stand for the longer waves that the mesh misses, so their shares, and those of the lowest frequencies, depend on the mesh. The four-phonon rates are sampled at random, so the lifetime and share of a mode that is scattered mostly that way can be far off.", "It would be 19% higher without four-phonon scattering, the same with one isotope of each element, and the same by relaxation times, which treat every collision as resisting the flow. Tunnelling between modes gives 27% of it, or 0.50 W/(m K), which is left out of the shares of the heat above. Our own correction for the longest sound waves, which phono3py's mesh samples poorly, gives 6% of the conductivity. In grains of 100 nm, whose walls scatter every phonon, it is 1.71 W/(m K), or 94% as much. That includes 0.50 W/(m K) of tunnelling, which was calculated again with the walls' scattering added to the modes' widths. Of the heat in those grains, tunnelling aside, half is carried below 124 cm⁻¹ and nine tenths below 491, and the lowest three branches carry 34%. With tunnelling, the conductivity within such a grain is 2.27 W/(m K) along a, 2.27 along b and 0.58 along c. Tunnelling isn't calculated again for the mean values without four-phonon scattering and with one isotope of each element, but is held at 0.50 W/(m K).", "By the fitted force constants, the lowest optical mode at Γ is 62 cm⁻¹, moving the atoms mostly perpendicular to c, with 43% of its kinetic energy on Sm, 26% on Cl and 16% on Ca; and the lowest mode of the waves that double the cell, at Z, is 24 cm⁻¹, moving the atoms mostly perpendicular to c, with 64% of its kinetic energy on Sm, 15% on Cu and 14% on O. Under 40 cm⁻¹ the fit can be off by tens of cm⁻¹, and can hide a weak instability. A mode can be low because its atoms are heavy, so these shares needn't show which atom is held most loosely.", "At 600 K its phonons are strongly damped. Heat then also shifts their frequencies, which is left out, and can change the value by a third or more. The 4f levels of Sm, which scatter phonons and hold heat in a real crystal, are left out.", "A separate calculation of its harmonic spectrum, by frozen waves, found no imaginary mode at its own wavevectors.", "The remaining notes are on the crystal's structure and ground state.", "Without a U, the gap in r²SCAN of a compound with moments on an open d shell can be several times too narrow."]}, "run_times": {"this_property": ["Drawing of randomly displaced supercells: 2 s on 4 vCPUs (AMD EPYC).", "Our DFT code, r²SCAN single point, 42 runs (spin-polarised): from 35 s (112 atoms, 3 k-points) to 4.7 min (140 atoms, 20 k-points) on 16 vCPUs, summing to 61 min.", "Our DFT code, PBEsol+U single point, 2 runs (28 atoms, 32 k-points, spin-polarised): 55 to 79 s each on 4 vCPUs (AMD EPYC).", "Our DFT code, PBEsol+U single point, 2 runs (28 atoms, spin-polarised): 35 s (100 k-points) and 50 s (128 k-points) on 16 vCPUs (AMD EPYC).", "Our DFT code, PBEsol+U search for the lowest filling of the orbitals (28 atoms, 8 k-points, spin-polarised, light settings): 38 s on 4 vCPUs (AMD EPYC).", "Our DFT code, PBEsol+U relaxation (28 atoms, 64 k-points, spin-polarised, 11 steps): 4.0 min on 16 vCPUs (AMD EPYC).", "Our DFT code, PBEsol+U single point with band energies, 3 runs (28 atoms, 100 k-points, spin-polarised): from 38 s (bands at 14 k-points) to 66 s (bands at 96 k-points) on 16 vCPUs (AMD EPYC), summing to 2.4 min.", "Our DFT code, PBEsol+U DFPT permittivity and Born charges with their ground state (28 atoms, 64 k-points, 384-point k-mesh for the field's response in a reduced basis, spin-polarised): 21 min on 32 vCPUs (Intel Xeon).", "phono3py and FourPhonon, phonon Boltzmann transport with three-phonon scattering and randomly sampled four-phonon processes, after a fit of force constants to given forces (14 atoms, 507 three-phonon q-points): 2.9 min on 16 vCPUs (AMD EPYC).", "Together these used 31 vCPU-hours."]}}